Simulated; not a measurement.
{"formula": "C20H15BrO3S", "space_group": "P2_1", "property": "spin–orbit splittings at the band edges", "method": {"name": "r²SCAN with spin–orbit coupling", "program": "dft", "known_error": "In our tests on 11 semiconductors with no atom heavier than tellurium, r²SCAN's split-off energies were typically 5% under the measured ones (in Carrier and Wei, arXiv:cond-mat/0403409), while its gaps are usually too narrow, and its spin splittings have had only one test against measurement (Sakano et al., arXiv:1205.3005)."}, "notes": ["The bands, and so the gap, were made self-consistent with spin–orbit coupling, with no atom moved.", "Coordinates of k are in the reciprocal axes of the conventional cell.", "The remaining notes are on the crystal's structure and ground state.", "In a crystal of molecules, the gap in r²SCAN+rVV10 was typically 35 to 45% narrower than by G₀W₀ in our tests."], "structure": {"cell": {"a": 8.772, "b": 7.337, "c": 13.533, "beta": 108.77}, "sites": [["C", "2a", 0.0066, 0, 0.3606], ["C", "2a", 0.0303, 0.9748, 0.2573], ["C", "2a", 0.0986, 0.4709, 0.8292], ["C", "2a", 0.1108, 0.4396, 0.9401], ["C", "2a", 0.162, 0.937, 0.0698], ["C", "2a", 0.1757, 0.5326, 0.5462], ["C", "2a", 0.1867, 0.944, 0.8877], ["C", "2a", 0.177, 0.6089, 0.2672], ["C", "2a", 0.2058, 0.9522, 0.2665], ["C", "2a", 0.2405, 0.9775, 0.9952], ["C", "2a", 0.2376, 0.4366, 0.3001], ["C", "2a", 0.2451, 0.9916, 0.1688], ["C", "2a", 0.2691, 0.763, 0.3058], ["C", "2a", 0.2807, 0.0032, 0.8295], ["C", "2a", 0.3895, 0.0652, 0.0419], ["C", "2a", 0.3908, 0.4171, 0.3719], ["C", "2a", 0.4226, 0.7429, 0.3777], ["C", "2a", 0.4296, 0.0896, 0.8754], ["C", "2a", 0.4844, 0.1203, 0.9823], ["C", "2a", 0.4835, 0.5707, 0.411], ["H", "2a", 0.0573, 0.6248, 0.2118], ["H", "2a", 0.0734, 0.8746, 0.8522], ["H", "2a", 0.1019, 0.6438, 0.5027], ["H", "2a", 0.1283, 0.5702, 0.9821], ["H", "2a", 0.1492, 0.4073, 0.5004], ["H", "2a", 0.1639, 0.3177, 0.27], ["H", "2a", 0.2149, 0.4933, 0.8186], ["H", "2a", 0.2171, 0.3561, 0.9769], ["H", "2a", 0.2722, 0.0476, 0.3272], ["H", "2a", 0.3025, 0.567, 0.5664], ["H", "2a", 0.3963, 0.0561, 0.5337], ["H", "2a", 0.402, 0.6892, 0.9818], ["H", "2a", 0.4389, 0.283, 0.3982], ["H", "2a", 0.495, 0.8627, 0.4079], ["H", "2a", 0.5005, 0.133, 0.8272], ["O", "2a", 0.0197, 0.8444, 0.0417], ["O", "2a", 0.1183, 0.014, 0.4418], ["O", "2a", 0.1474, 0.5052, 0.6441], ["S", "2a", 0.4256, 0.0971, 0.1745], ["Br", "2a", 0.202, 0.9768, 0.6825]], "relaxed_in": "r²SCAN+rVV10", "starting_structure": "a measured one from the Crystallography Open Database"}, "values": {"r²SCAN_gap_without_the_coupling_eV": 3.08, "r²SCAN_gap_with_the_coupling_eV": 3.08, "valence_top_at": "zone-boundary point k = (0, 0, 0.5)", "conduction_bottom_at": "near k = (0.33, 0.42, 0.33)", "valence_spin_splitting_meV": 0, "valence_spin_splitting_coefficient_α_eV_Å": "under 0.05", "conduction_spin_splitting_meV": 0}, "ground_state": {"method": "r²SCAN+rVV10", "program": "dft", "energy_above_hull_meV_per_atom": 237, "magnetic_order": "none"}, "notes_on_the_results": {"notes": ["Without the coupling, neither edge is a threefold level that lies clear of the other bands, so no split-off energy is given.", "Spins at the valence edge: the band's two branches lie within 1 meV of each other. Near the zone-boundary point k = (0, 0, 0.5) they have no splitting that is linear in k, or one with a coefficient under 0.05 eV Å.", "Spins at the conduction edge: the band's two branches lie within 1 meV of each other. At the zone-boundary point k = (0.5, 0.5, −0.5) the level is fourfold, or nearly, so no one linear coefficient describes it."]}, "run_times": {"this_property": ["r²SCAN single point, 2 runs (80 atoms): 12 s (12 k-points) and 22 s (48 k-points) on 16 vCPUs (AMD EPYC).", "r²SCAN single point with band energies, 2 runs (80 atoms, 12 k-points): 32 s (bands at 44 k-points) and 44 s (bands at 60 k-points) on 16 vCPUs (AMD EPYC).", "r²SCAN+SOC single point with band energies (80 atoms, 12 k-points, with a search for the band edges over many further k-points): 4.1 min on 16 vCPUs (AMD EPYC).", "Together these used 95 vCPU-minutes."]}}